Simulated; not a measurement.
{"formula": "Nb3V2Rh", "space_group": "Cmmm", "property": "optical response and colour of a metal", "method": {"name": "r²SCAN", "program": "dft", "known_error": "In our tests on 21 metals, its reflectance near 633 nm missed the measured one by 4 percentage points in the median, but by 19 to 28 in copper, TiN and AuAl₂, and in an earlier test by 38 in VN."}, "notes": ["The spectrum is that of independent particles, without local fields or spin–orbit coupling. The free electrons' damping isn't calculated, but taken as 0.1 eV. The transitions between bands are smeared by 0.1 eV, and their lifetimes, which would smooth peaks and dips, are left out.", "A reflectance is a flat surface's at normal incidence, and the colour is that of its mirror reflection in daylight. They and ε are means over polarisations. The film is free-standing and has that mean ε, and the sunlight is AM1.5G. The sphere is far smaller than the wavelength, and a value for a range is a mean over photon energy.", "The lowest plasmon is taken as the first energy at which ε₁ rises through zero with an ε₂ under 2, or under 5 if that zero is sharp. The strongest peak of energy loss can lie far higher. Over 8 eV ε₁ often grazes zero, so the plasmon can be many eV wide, and another zero could have counted. Its energy hasn't been tested against measurement."], "values": {"unscreened_plasma_energy_of_free_electrons_eV": 4.05, "least_unscreened_plasma_energy_over_polarisations_eV": 3.42, "polarisation_of_plasmon_and_onset": "along c", "lowest_plasmon_eV": 10.73, "interband_onset_eV": null, "reflectance_percent": {"450 nm": 57, "550 nm": 60, "633 nm": 64, "650 nm": 65}, "permittivity_at_633_nm": {"ε1": -7.1, "ε2": 28}, "interband_ε2": {"0.5 eV": 124, "0.75 eV": 91, "1 eV": 62, "1.25 eV": 50, "1.5 eV": 39, "2 eV": 27, "3 eV": 20, "5 eV": 14}, "plasmonic_quality_−ε1/ε2_at_633_nm": 0.25, "colour_CIELAB": {"L*": 82, "a*": 1, "b*": 3, "C*": 3}, "sunlight_absorbed_by_an_opaque_piece_percent": 33, "daylight_through_a_10_nm_film_percent": 16, "width_of_hyperbolic_range_eV": 0.0, "absorption_of_a_small_sphere_in_water_um2_per_um3": {"400 to 700 nm": 11, "700 to 1350 nm": 3.2}, "mean_interband_ε2_from_800_to_2500_nm": 69}, "structure": {"cell": {"a": 4.452, "b": 13.36, "c": 6.325}, "sites": [["Nb", "4k", 0, 0, 0.2477], ["Nb", "8n", 0, 0.3346, 0.2439], ["V", "2b", 0.5, 0, 0], ["V", "2c", 0.5, 0, 0.5], ["V", "4i", 0, 0.1689, 0], ["Rh", "4j", 0, 0.1663, 0.5]], "relaxed_in": "r²SCAN", "starting_structure": "a calculated one from the Alexandria database"}, "ground_state": {"method": "r²SCAN", "program": "dft", "energy_above_hull_meV_per_atom": 53, "magnetic_order": "none"}, "notes_on_the_results": {"notes": ["The free electrons' plasma energy is 4.05 eV (4.0 along a, 3.4 along b and 4.6 along c). The plasmon is given for light polarised along c, where the crystal conducts best. With the transitions between bands, the lowest plasmon lies at 10.73 eV, where that polarisation's ε₁ rises through zero and ε₂, with the free electrons' part, is 1.1.", "For light polarised along c, the ε₂ of the transitions between bands is already over 1 at 0.3 eV, the lowest energy that is looked at, so no onset is given. A clear window, in which it stays under 1 just above the plasmon, is looked for only where the plasmon lies under 5 eV.", "The absorption of a small sphere of it in water has no strong, clear peak between 0.5 and 5 eV, but rises to 34 μm² per μm³ by 5 eV. The sphere's plasmon needs ε₁ near −3.5 and a small ε₂."]}, "run_times": {"this_property": ["r²SCAN single point with independent-particle optics (12 atoms, 320 k-points, 80-point k-mesh for the optics, 201 bands, k·p interpolation between the k-points): 3.6 min on 4 vCPUs (Intel Xeon)."]}}